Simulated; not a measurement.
{"formula": "BaCa3Mg2", "space_group": "P4/mmm", "property": "magnetic ground state among collinear orders", "method": {"name": "r²SCAN", "program": "dft", "known_error": "On metals with no moment on V to Ni or in an f shell in our tests, it told rightly whether a magnet has a net moment or is an antiferromagnet in 4 of 7, gave moments to 7 of 18 that have no magnetic order, and made weak magnets' moments several times too large. Its competing phases and elements may have used any of our builds. Put on one zero, their energies agreed within 0.13 meV per atom in nine of ten, but about one magnetic run in fifty ended in another state."}, "notes": ["The moments are spins alone, and a site's is that within a sphere whose radius is about 0.4 of its atom's shortest bond."], "caution": "Some of these results are doubtful; see the notes after them.", "values": {"magnetic_order": "antiferromagnetic", "kind_of_order_is_decided_in_this_method": true, "net_moment_μB_per_formula_unit": 0.0}, "structure": {"cell": {"a": 4.017, "c": 14.372}, "sites": [["Ba", "1a", 0, 0, 0], ["Ca", "1d", 0.5, 0.5, 0.5], ["Ca", "2h", 0.5, 0.5, 0.2265], ["Mg", "2g", 0, 0, 0.3642]], "relaxed_in": "r²SCAN", "starting_structure": "a calculated one from the Alexandria database"}, "ground_state": {"method": "r²SCAN", "program": "dft", "energy_above_hull_meV_per_atom": 33}, "notes_on_the_results": {"notes": ["By their coarse meshes of k-points, the list's energies can be several meV off.", "Spins are opposed in half of the Ba–Ba pairs at 4.02 Å and in all at 5.68 Å. The spins form alternating (101) layers, 3.9 Å apart. Only some starts reach its moments, and DFT often gives such a metal moments that the real one lacks, so this one's may not be real.", "This is the lowest state found from five collinear starts. The list's distances and energies, per Ba, are from rougher runs with fewer k-points, on the structure relaxed from parallel spins. With the two compared states relaxed and with the full k-points, this state lies 10.2 meV per Ba below the state without moments."]}}